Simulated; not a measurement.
{"formula": "CdCr2Se4", "space_group": "Fd-3m", "property": "the elastic constants, and the bulk, shear and Young's moduli", "method": {"name": "small strains, starting from the crystal as relaxed in BEEF-vdW", "program": "VASP 6.6.1", "run_in": "BEEF-vdW", "as_run": ["VASP strained the relaxed crystal, in BEEF-vdW."], "in_general": "The cell is strained slightly along each independent direction, its atoms are relaxed, and the elastic constants are read from the stresses, in the ground state's own method and magnetic order. The moduli are Hill's means for a dense polycrystal at 0 K. They say how a perfect crystal gives at first, and nothing of when it yields or breaks. Our DFT code, VASP or ABINIT gives the forces and stresses, and our own scripts fit the constants to them. Outside our DFT code they also relax the atoms, and they correct VASP's stress for its cutoff."}, "notes": ["VASP strained the relaxed crystal, in BEEF-vdW."], "structure": {"origin_choice": 2, "cell": {"a": 10.959}, "sites": [["Cd", "8a", 0.125, 0.125, 0.125], ["Cr", "16d", 0.5, 0.5, 0.5], ["Se", "32e", 0.2654, 0.2654, 0.2654]], "relaxed_in": "BEEF-vdW", "starting_structure": "a measured one from the Crystallography Open Database"}, "values": {"bulk_modulus_in_GPa": 60, "shear_modulus_in_GPa": 24, "Young's_modulus_in_GPa": 63}, "notes_on_the_results": {"notes": ["Elastic constants in GPa (atoms relaxed under strains of about 1%): C₁₁ = 81.2, C₁₂ = 50.1, C₄₄ = 31.3.", "A polycrystal, by Hill's mean: bulk modulus 60.4 GPa, shear modulus 23.6 GPa, Young's modulus 62.7 GPa, Poisson's ratio 0.33."]}, "run_times": {"this_calculation": ["The learned potential PET-OMat, finite-difference Hessian to precondition DFT's relaxation, 3 runs (14 atoms): 8 to 9 s each on 4 vCPUs (AMD EPYC), summing to 26 s.", "VASP, BEEF-vdW relaxation in a fixed cell for the elastic constants, 3 runs (14 atoms, 6×6×6 k-mesh, spin-polarised): from 7.4 min (2 steps) to 27 min (3 steps) on 16 vCPUs (AMD EPYC), summing to 48 min.", "Together these used 13 vCPU-hours."]}}